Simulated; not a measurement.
{"formula": "FeCo2Ir9", "space_group": "P4/mmm", "property": "magnetic ground state among collinear orders", "method": {"name": "r²SCAN", "program": "dft", "known_error": "On metals of V to Ni other than oxides and halides in our tests, it told rightly whether a magnet has a net moment or is an antiferromagnet in 82 of 96, made strong magnets' net moments 14% too large on average, and gave moments to 13 of 22 that have no magnetic order. Its competing phases and elements may have used any of our builds. Put on one zero, their energies agreed within 0.13 meV per atom in nine of ten, but about one magnetic run in fifty ended in another state."}, "notes": ["The moments are spins alone, and a site's is that within a sphere whose radius is about 0.4 of its atom's shortest bond.", "The values with spin–orbit coupling rest on a further run, with no atom moved and the spins started along c. All the others leave it out.", "r²SCAN puts the magnetic metals Cr, Fe and Co too low in energy beside many of their compounds, so one that has been made can seem unstable, most of all where that element is among its competing phases.", "Plain r²SCAN's moments in the antiferromagnetic metals that we tested were about right where the measured ones are large, but 1 to 2 μB too high where those are about 2 μB or less. Plain r²SCAN also gives moments, small or large, to many metals that have no magnetic order."], "caution": "Some of these results are doubtful; see the notes after them.", "structure": {"cell": {"a": 3.8, "c": 11.329}, "sites": [["Fe", "1a", 0, 0, 0], ["Co", "2g", 0, 0, 0.333], ["Ir", "1c", 0.5, 0.5, 0], ["Ir", "2e", 0, 0.5, 0.5], ["Ir", "2h", 0.5, 0.5, 0.334], ["Ir", "4i", 0, 0.5, 0.1678]], "relaxed_in": "r²SCAN", "starting_structure": "a calculated one from the Alexandria database"}, "values": {"magnetic_order": "antiferromagnetic", "kind_of_order_is_decided_in_this_method": true, "net_moment_μB_per_formula_unit": 0.0, "site_moments_μB": {"Fe": [3.24, -3.24], "Co": [2.1, -2.1]}, "with_spin_orbit": {"sizes_of_spin_moments_μB": {"Fe": 3.21, "Co": 2.07}}, "without_it_on_the_same_k_points": {"sizes_of_spin_moments_μB": {"Fe": 3.25, "Co": 2.11}}, "list_of_orders": [{"order": "the ground state's order (spins opposed in 4/5 of the Co–Co pairs at 3.79 Å and none of the Co–Fe pairs at 3.80 Å)", "energy_meV_per_magnetic_atom": -71}, {"order": "spins opposed in 3/5 of the Co–Co pairs at 3.79 Å and all of the Co–Fe pairs at 3.80 Å", "energy_meV_per_magnetic_atom": -59}, {"order": "spins opposed in 2/5 of the Co–Co pairs at 3.79 Å and all of the Co–Fe pairs at 3.80 Å", "energy_meV_per_magnetic_atom": -53}, {"order": "Co opposed to Fe (spins opposed in none of the Co–Co pairs at 3.79 Å and all of the Co–Fe pairs at 3.80 Å)", "energy_meV_per_magnetic_atom": -49}, {"order": "spins opposed in all of the Co–Co pairs at 3.79 Å and none of the Co–Fe pairs at 3.80 Å", "energy_meV_per_magnetic_atom": -16.7}, {"order": "parallel spins", "energy_meV_per_magnetic_atom": 0}]}, "ground_state": {"method": "r²SCAN", "program": "dft", "energy_above_hull_meV_per_atom": 46}, "notes_on_the_results": {"notes": ["By their coarse meshes of k-points, the list's energies can be several meV off.", "Spins are parallel out to 3.77 Å, and opposed in 4/5 of the Co–Co pairs at 3.80 Å and in all of the Fe–Fe pairs at 3.80 Å. The spins form alternating (110) layers, 2.7 Å apart.", "This is the lowest state found from 15 collinear starts. The list's distances and energies, per Fe or Co atom, are from rougher runs with fewer k-points, on the structure relaxed from parallel spins. With the two compared states relaxed and with the full k-points, this state lies 73 meV per Fe or Co atom below parallel spins. The list leaves out further states, from −52 up."]}}